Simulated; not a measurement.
{"formula": "Li3AuO2", "space_group": "P4_2/mnm", "property": "electric field gradients and quadrupole couplings", "method": {"name": "r²SCAN", "program": "dft", "known_error": "These runs use's own PAW data, which differ from the ground state's."}, "notes": ["The gradients are for atoms at rest. Vzz is the tensor's principal value of largest size. A coupling is the size of eQVzz/h, for the isotope's tabulated quadrupole moment Q (Stone, IAEA, INDC(NDS)-0833, 2021). A site's number counts its element's sites in the structure's order.", "Spin–orbit coupling is left out, which can move the gradients at and beside Au. In our tests it moved some heavy elements' by next to nothing, and Bi's in Bi₂Se₃ by over half.", "The remaining notes are on the crystal's structure and ground state.", "In our tests on compounds of Rh, Ir, Pd, Pt or Au with oxygen or a halogen, the gap in r²SCAN was typically 30 to 50% narrower than HSE06's, which may itself be too wide.", "With spin–orbit coupling a gap in r²SCAN is usually too narrow, so it needn't be nearer the real one than the gap without."], "structure": {"cell": {"a": 8.7, "c": 3.782}, "sites": [["Li", "4f", 0.187, 0.187, 0], ["Li", "8i", 0.1401, 0.5115, 0], ["Au", "4g", 0.1447, 0.8553, 0], ["O", "8i", 0.0159, 0.3117, 0]], "relaxed_in": "r²SCAN", "starting_structure": "a guess, made by putting other elements into another crystal's structure, and relaxing or resizing it with learned potentials"}, "values": {"sites": {"Li1": {"Vzz_1e21_V_per_m2": -0.53, "asymmetry": 0.08, "isotope": "7Li", "quadrupole_coupling_size_MHz": 0.509, "highest_NQR_line_MHz": 0.255}, "Li2": {"Vzz_1e21_V_per_m2": -0.26, "asymmetry": 0.61, "isotope": "7Li", "quadrupole_coupling_size_MHz": 0.249, "highest_NQR_line_MHz": 0.132}, "Au": {"Vzz_1e21_V_per_m2": -49.8, "asymmetry": 0.07, "Vzz_axis": "at right angles to c (towards a neighbouring O)", "isotope": "197Au", "quadrupole_coupling_size_MHz": 658, "highest_NQR_line_MHz": 329}, "O": {"Vzz_1e21_V_per_m2": 10.8, "asymmetry": 0.02, "isotope": "17O", "quadrupole_coupling_size_MHz": 6.65, "highest_NQR_line_MHz": 2.0}}}, "ground_state": {"method": "r²SCAN", "program": "dft", "energy_above_hull_meV_per_atom": 57, "magnetic_order": "none"}, "notes_on_the_results": {"notes": ["Among the atoms of Au, Vzz lies along 2 different directions.", "By Löwdin's projections in the DFT code, Au's d orbitals hold 9.53 electrons, and dxy + dx²−y² − (dxz + dyz)/2 − dz² is +0.42, with z along the axis of Vzz. These counts move charge from anions to cations, so they compare only between sites with like neighbours, and to about 0.03 electron. A positive imbalance makes Vzz more positive, but uneven p orbitals, which aren't counted, often outweigh it.", "The gradient at Au is less sure than the known error says. Those of linear gold(I) were 11 to 38% too small, and those of square-planar gold(III) up to 1.9 mm/s off, most of all where the measured one is near zero."]}, "run_times": {"this_property": ["r²SCAN single point with electric field gradients (24 atoms, 126 k-points): 14 s on 4 vCPUs (Intel Xeon).", "r²SCAN single point (24 atoms, 126 k-points): 30 s on 4 vCPUs (Intel Xeon).", "Together these used 2.9 vCPU-minutes."]}}